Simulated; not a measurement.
{"material": "amorphous Ta₁O₁.₈₂N₀.₄₅ on InP", "family": "amorphous insulators on silicon, germanium and other cubic channels", "design": {"channel": "InP", "host": "Ta", "guest": null, "share": 0.3, "nitrogen": 0.2}, "what": "one periodic stack of amorphous Ta₁O₁.₈₂N₀.₄₅ and InP(001), with two interfaces", "formula": "In48Ta42N22O84P40", "method": "A stack is periodic, with two abrupt interfaces on InP(001), and has no native oxide, interlayer, hydrogen or fixed charge. Both of the channel's faces end in In. The insulator has just enough extra anions to take the electrons of the faces' cut bonds. The insulator was melted and quenched between the faces by the learned potential PET-MAD, with every mass set to 25 u, under restraints that keep the channel whole, its back bonds free of anions, the anions apart and the film unpolarised. Then r²SCAN relaxed it for up to about eight steps at one k-point, with the channel's inner planes held, and lined up the two sides by the potentials at their atoms. The insulator's edges are medians over 6 cells of the glass alone, which PET-MAD quenched and r²SCAN relaxed. They are from PBE0 with 1/ε∞ of exact exchange, in one snapshot of PET-MAD's zero-point and 300 K vibrations. The channel's edges are HSE06's at r²SCAN's lattice, with the valence edge raised as spin–orbit coupling raises r²SCAN's. The code is our DFT code, but for the channel's lattice and spin–orbit shift and the glass's ε∞, which are VASP's.", "check_against_measurements": {"summary": "This method failed its check, against internal photoemission from one group on 12 channels and photoemission from seven groups on silicon. Between channels, a change in the insulator's conduction edge over the channel's valence edge was 0.68 eV off (root mean square), where 0.5 was allowed and predicting no change gives 0.70. A change of insulator was 0.69 eV off for electrons, against 0.64, and 0.87 for holes, against 0.92. Without silica, both were about twice as far off as predicting no change. Against internal photoemission, the conduction edges of insulators other than silica lay 0.5 eV too low on silicon, on average, and 0.5 eV too high on germanium. Barriers for holes were 0.7 eV too high on average, and Al₂O₃'s and HfO₂'s on silicon 0.9 to 2.3 eV too high. Nine of the alloy channels weren't compared, SiGe among them. The channel's gap, which the barrier for electrons subtracts, is unchecked, as are the density, the permittivity and the bonds.", "properties": {}}, "caveats": ["The potential feels no long-range field, and it sets where the ions near the interface end up, and so the interface's dipole. Melting eight pairs again in r²SCAN moved their mean barriers by up to 0.7 eV, and the standard errors leave that out.", "A stack has a gap if r²SCAN gives it over 0.3 eV at its one k-point. The others are averaged in, and the mean is unsound if they are the majority.", "By our own rule, a cell is partly crystallised if its cations' strongest Bragg peak is over half a perfect crystal's. Glassy ones have 0.15 to 0.4 of it, and some lie between.", "The hybrid's gaps of these glasses can miss those of real films by about 2 eV either way. Silica's is 9.9 eV against a measured 8.9 (Afanas'ev and Stesmans, 2000)."], "this_stack": {"electron_barrier_ev": 1.964, "hole_barrier_ev": 0.881, "r2scan_gap_at_one_k_point_ev": 1.635}, "mean_of_all_stacks": {"electron_barrier_ev": 1.53, "hole_barrier_ev": 1.316, "percent_with_a_gap": 100.0}, "partly_crystallised": false, "strongest_bragg_peak_of_the_cations": 0.236, "mean_atom_of_the_channel_faces": {"bonds_to_insulator_anions": 2.375, "bonds_to_insulator_cations": 0.25, "bonds_along_the_face": 0.0, "share_with_under_four_bonds": 0.062}, "largest_force_left_ev_angstrom": 0.043, "quench_ps": 13.8, "structure_from_learned_potential": {"lattice_angstrom": [[11.81, 0.0, 0.0], [0.0, 11.81, 0.0], [0.0, 0.0, 32.59]], "sites_fractional": [["In", 0.971, 0.9622, 0.4455], ["In", 0.3026, 0.2764, 0.4596], ["In", 0.9913, 0.4677, 0.4555], ["In", 0.2756, 0.7462, 0.45], ["In", 0.5155, 0.9715, 0.4626], ["In", 0.7577, 0.2559, 0.4501], ["In", 0.5218, 0.5151, 0.4479], ["In", 0.7637, 0.7416, 0.45], ["P", 0.1416, 0.3705, 0.4125], ["P", 0.3981, 0.1248, 0.4143], ["P", 0.1301, 0.8684, 0.4068], ["P", 0.3889, 0.6276, 0.4027], ["P", 0.6281, 0.3722, 0.4057], ["P", 0.8811, 0.1244, 0.4071], ["P", 0.6349, 0.8746, 0.4086], ["P", 0.8861, 0.615, 0.4068], ["In", 0.0099, 0.2545, 0.3633], ["In", 0.2563, 0.0087, 0.366], ["In", 0.9997, 0.7479, 0.3615], ["In", 0.2498, 0.5001, 0.3629], ["In", 0.4989, 0.2485, 0.3622], ["In", 0.7518, 0.0032, 0.3616], ["In", 0.5083, 0.7589, 0.3603], ["In", 0.7533, 0.5021, 0.3618], ["P", 0.125, 0.125, 0.3171], ["P", 0.375, 0.375, 0.3171], ["P", 0.125, 0.625, 0.3171], ["P", 0.375, 0.875, 0.3171], ["P", 0.625, 0.125, 0.3171], ["P", 0.875, 0.375, 0.3171], ["P", 0.625, 0.625, 0.3171], ["P", 0.875, 0.875, 0.3171], ["In", 0.0, 0.0, 0.2718], ["In", 0.25, 0.25, 0.2718], ["In", 0.0, 0.5, 0.2718], ["In", 0.25, 0.75, 0.2718], ["In", 0.5, 0.0, 0.2718], ["In", 0.75, 0.25, 0.2718], ["In", 0.5, 0.5, 0.2718], ["In", 0.75, 0.75, 0.2718], ["P", 0.125, 0.375, 0.2265], ["P", 0.375, 0.125, 0.2265], ["P", 0.125, 0.875, 0.2265], ["P", 0.375, 0.625, 0.2265], ["P", 0.625, 0.375, 0.2265], ["P", 0.875, 0.125, 0.2265], ["P", 0.625, 0.875, 0.2265], ["P", 0.875, 0.625, 0.2265], ["In", 0.0, 0.25, 0.1812], ["In", 0.25, 0.0, 0.1812], ["In", 0.0, 0.75, 0.1812], ["In", 0.25, 0.5, 0.1812], ["In", 0.5, 0.25, 0.1812], ["In", 0.75, 0.0, 0.1812], ["In", 0.5, 0.75, 0.1812], ["In", 0.75, 0.5, 0.1812], ["P", 0.125, 0.125, 0.1359], ["P", 0.375, 0.375, 0.1359], ["P", 0.125, 0.625, 0.1359], ["P", 0.375, 0.875, 0.1359], ["P", 0.625, 0.125, 0.1359], ["P", 0.875, 0.375, 0.1359], ["P", 0.625, 0.625, 0.1359], ["P", 0.875, 0.875, 0.1359], ["In", 0.0062, 0.993, 0.0907], ["In", 0.2521, 0.2503, 0.0901], ["In", 0.002, 0.5023, 0.0915], ["In", 0.2431, 0.7575, 0.0869], ["In", 0.4951, 0.0036, 0.0905], ["In", 0.7456, 0.2533, 0.0912], ["In", 0.4993, 0.5036, 0.0907], ["In", 0.7476, 0.752, 0.091], ["P", 0.1384, 0.3895, 0.0461], ["P", 0.3624, 0.1183, 0.0421], ["P", 0.1161, 0.8848, 0.0346], ["P", 0.386, 0.6395, 0.0448], ["P", 0.6146, 0.3718, 0.0448], ["P", 0.8812, 0.1267, 0.0511], ["P", 0.6345, 0.8897, 0.047], ["P", 0.8675, 0.6188, 0.0461], ["In", 0.9975, 0.263, 0.0099], ["In", 0.207, 0.054, 0.9876], ["In", 0.996, 0.7254, 0.998], ["In", 0.2807, 0.5009, 0.9992], ["In", 0.5005, 0.229, 0.9986], ["In", 0.7602, 0.0178, 0.0], ["In", 0.5, 0.7853, 0.0016], ["In", 0.7559, 0.4797, 0.0019], ["O", 0.1451, 0.6756, 0.6968], ["O", 0.8322, 0.9526, 0.8776], ["O", 0.5983, 0.7396, 0.701], ["N", 0.2213, 0.2385, 0.8768], ["O", 0.394, 0.4469, 0.583], ["O", 0.7411, 0.561, 0.947], ["O", 0.7175, 0.729, 0.8882], ["O", 0.8545, 0.3408, 0.9786], ["O", 0.6434, 0.3389, 0.9319], ["O", 0.7194, 0.9481, 0.555], ["O", 0.8537, 0.0955, 0.9481], ["Ta", 0.2316, 0.1232, 0.6411], ["Ta", 0.9424, 0.0905, 0.6075], ["N", 0.6964, 0.1433, 0.7667], ["N", 0.207, 0.7651, 0.6178], ["Ta", 0.1204, 0.663, 0.5285], ["O", 0.6634, 0.159, 0.6702], ["Ta", 0.139, 0.3877, 0.7657], ["O", 0.0019, 0.2851, 0.7679], ["O", 0.2665, 0.5173, 0.6449], ["N", 0.2301, 0.5293, 0.7598], ["O", 0.5156, 0.631, 0.7668], ["N", 0.8695, 0.8653, 0.4842], ["Ta", 0.4927, 0.1649, 0.6468], ["O", 0.1708, 0.1398, 0.6919], ["Ta", 0.1695, 0.5938, 0.8259], ["O", 0.0931, 0.4301, 0.9209], ["Ta", 0.5899, 0.7044, 0.6454], ["Ta", 0.6781, 0.1494, 0.5568], ["O", 0.1027, 0.0189, 0.626], ["O", 0.382, 0.7454, 0.8777], ["O", 0.9944, 0.1776, 0.556], ["Ta", 0.4934, 0.3518, 0.9138], ["Ta", 0.6666, 0.4227, 0.5968], ["O", 0.4971, 0.8287, 0.8091], ["O", 0.1844, 0.8024, 0.5032], ["O", 0.8859, 0.7761, 0.7218], ["O", 0.2888, 0.5654, 0.9369], ["O", 0.8726, 0.5737, 0.767], ["O", 0.975, 0.2124, 0.6493], ["Ta", 0.4212, 0.6229, 0.9115], ["Ta", 0.6279, 0.0582, 0.7254], ["O", 0.7448, 0.8796, 0.9585], ["O", 0.0114, 0.5994, 0.4976], ["N", 0.9588, 0.6611, 0.9347], ["N", 0.3573, 0.9903, 0.8593], ["N", 0.141, 0.6633, 0.8765], ["O", 0.9555, 0.8769, 0.7956], ["N", 0.0037, 0.0756, 0.7441], ["O", 0.5533, 0.8322, 0.5109], ["O", 0.5447, 0.336, 0.6345], ["Ta", 0.0247, 0.2105, 0.7126], ["N", 0.2105, 0.1135, 0.5005], ["O", 0.3842, 0.9534, 0.5521], ["O", 0.6682, 0.1646, 0.9809], ["Ta", 0.1096, 0.5886, 0.9261], ["Ta", 0.5456, 0.9402, 0.5633], ["O", 0.7383, 0.7888, 0.6411], ["N", 0.7767, 0.1854, 0.5104], ["O", 0.2554, 0.3431, 0.5221], ["Ta", 0.3923, 0.4099, 0.6426], ["O", 0.1366, 0.0332, 0.8228], ["O", 0.344, 0.6957, 0.7186], ["Ta", 0.4242, 0.0101, 0.9202], ["O", 0.451, 0.2749, 0.8642], ["Ta", 0.8821, 0.3076, 0.5292], ["Ta", 0.8018, 0.2369, 0.6603], ["O", 0.4311, 0.693, 0.6444], ["O", 0.1229, 0.867, 0.7298], ["O", 0.1515, 0.9438, 0.5579], ["Ta", 0.5822, 0.7785, 0.7599], ["Ta", 0.3286, 0.4957, 0.5318], ["O", 0.2979, 0.6872, 0.8049], ["O", 0.5656, 0.0576, 0.5171], ["O", 0.0793, 0.6915, 0.7859], ["O", 0.6143, 0.2948, 0.5632], ["O", 0.928, 0.263, 0.9049], ["Ta", 0.2574, 0.959, 0.5175], ["Ta", 0.0847, 0.8554, 0.6046], ["O", 0.2706, 0.4784, 0.8502], ["Ta", 0.3571, 0.8444, 0.8302], ["N", 0.8532, 0.2458, 0.7149], ["O", 0.3663, 0.0449, 0.6392], ["Ta", 0.8771, 0.7355, 0.7813], ["O", 0.7375, 0.9561, 0.706], ["O", 0.7439, 0.1766, 0.8869], ["Ta", 0.8367, 0.2194, 0.7768], ["Ta", 0.7719, 0.2371, 0.9414], ["O", 0.8495, 0.4759, 0.8758], ["Ta", 0.5887, 0.6821, 0.5327], ["N", 0.7978, 0.1665, 0.5972], ["O", 0.4263, 0.4647, 0.699], ["O", 0.8775, 0.0118, 0.6525], ["N", 0.4955, 0.4956, 0.8901], ["Ta", 0.3356, 0.3455, 0.8306], ["O", 0.1211, 0.3462, 0.7096], ["Ta", 0.8422, 0.8608, 0.676], ["O", 0.1971, 0.2043, 0.5906], ["Ta", 0.2004, 0.7334, 0.7493], ["O", 0.7546, 0.7208, 0.5416], ["Ta", 0.0758, 0.9619, 0.7748], ["O", 0.193, 0.5535, 0.5615], ["O", 0.44, 0.6183, 0.5275], ["O", 0.0509, 0.0956, 0.8935], ["O", 0.8069, 0.3608, 0.8012], ["Ta", 0.0919, 0.2662, 0.9148], ["N", 0.7243, 0.7755, 0.7831], ["O", 0.4424, 0.9187, 0.9661], ["N", 0.2436, 0.2862, 0.7885], ["O", 0.974, 0.8181, 0.6441], ["O", 0.5643, 0.7829, 0.5873], ["N", 0.0524, 0.4693, 0.8143], ["O", 0.7651, 0.3813, 0.6441], ["O", 0.1387, 0.6246, 0.984], ["O", 0.4112, 0.3696, 0.965], ["Ta", 0.2696, 0.6698, 0.6603], ["Ta", 0.1474, 0.2257, 0.5371], ["Ta", 0.8453, 0.85, 0.5415], ["O", 0.2414, 0.5963, 0.49], ["O", 0.251, 0.8769, 0.7861], ["O", 0.0432, 0.3379, 0.5133], ["O", 0.6259, 0.5552, 0.6365], ["N", 0.851, 0.3849, 0.4792], ["N", 0.1196, 0.2065, 0.9674], ["O", 0.3498, 0.9048, 0.4695], ["N", 0.2578, 0.0203, 0.928], ["O", 0.4857, 0.1232, 0.7016], ["Ta", 0.8895, 0.1055, 0.8793], ["O", 0.9358, 0.9547, 0.5745], ["Ta", 0.8949, 0.4943, 0.8172], ["O", 0.5444, 0.9352, 0.7452], ["O", 0.6324, 0.6341, 0.4771], ["Ta", 0.8271, 0.6126, 0.9041], ["O", 0.6267, 0.5385, 0.5599], ["O", 0.898, 0.1349, 0.8237], ["Ta", 0.711, 0.8798, 0.9039], ["O", 0.4308, 0.4246, 0.7909], ["O", 0.514, 0.6802, 0.9515], ["O", 0.4091, 0.4214, 0.483], ["O", 0.4682, 0.1566, 0.9361], ["Ta", 0.3948, 0.5345, 0.7504], ["O", 0.5719, 0.9453, 0.8957], ["N", 0.3449, 0.2599, 0.6467], ["O", 0.0087, 0.7588, 0.5595], ["N", 0.5592, 0.0682, 0.5999], ["O", 0.8823, 0.6552, 0.838], ["Ta", 0.2117, 0.0755, 0.8723], ["O", 0.8108, 0.4044, 0.5679]]}, "structure_after_r2scan": {"lattice_angstrom": [[11.81, 0.0, 0.0], [0.0, 11.81, 0.0], [0.0, 0.0, 32.59]], "sites_fractional": [["In", 0.9728, 0.9627, 0.4466], ["In", 0.2975, 0.2693, 0.4605], ["In", 0.9904, 0.4697, 0.4553], ["In", 0.2728, 0.7447, 0.4503], ["In", 0.5131, 0.9704, 0.4631], ["In", 0.758, 0.2524, 0.45], ["In", 0.5189, 0.5121, 0.448], ["In", 0.7639, 0.7417, 0.4499], ["P", 0.1417, 0.3693, 0.4132], ["P", 0.3976, 0.1234, 0.4143], ["P", 0.1297, 0.8676, 0.4071], ["P", 0.3888, 0.6276, 0.4031], ["P", 0.6284, 0.3709, 0.4061], ["P", 0.8825, 0.123, 0.4069], ["P", 0.6347, 0.8745, 0.4089], ["P", 0.8858, 0.6148, 0.4067], ["In", 0.0105, 0.2548, 0.3636], ["In", 0.2565, 0.0083, 0.3661], ["In", 0.9996, 0.7482, 0.3614], ["In", 0.2498, 0.4995, 0.3634], ["In", 0.4982, 0.2479, 0.3625], ["In", 0.7516, 0.0026, 0.3617], ["In", 0.5085, 0.7589, 0.3606], ["In", 0.7526, 0.5015, 0.3619], ["P", 0.125, 0.125, 0.3171], ["P", 0.375, 0.375, 0.3171], ["P", 0.125, 0.625, 0.3171], ["P", 0.375, 0.875, 0.3171], ["P", 0.625, 0.125, 0.3171], ["P", 0.875, 0.375, 0.3171], ["P", 0.625, 0.625, 0.3171], ["P", 0.875, 0.875, 0.3171], ["In", 0.0, 0.0, 0.2718], ["In", 0.25, 0.25, 0.2718], ["In", 0.0, 0.5, 0.2718], ["In", 0.25, 0.75, 0.2718], ["In", 0.5, 0.0, 0.2718], ["In", 0.75, 0.25, 0.2718], ["In", 0.5, 0.5, 0.2718], ["In", 0.75, 0.75, 0.2718], ["P", 0.125, 0.375, 0.2265], ["P", 0.375, 0.125, 0.2265], ["P", 0.125, 0.875, 0.2265], ["P", 0.375, 0.625, 0.2265], ["P", 0.625, 0.375, 0.2265], ["P", 0.875, 0.125, 0.2265], ["P", 0.625, 0.875, 0.2265], ["P", 0.875, 0.625, 0.2265], ["In", 0.0, 0.25, 0.1812], ["In", 0.25, 0.0, 0.1812], ["In", 0.0, 0.75, 0.1812], ["In", 0.25, 0.5, 0.1812], ["In", 0.5, 0.25, 0.1812], ["In", 0.75, 0.0, 0.1812], ["In", 0.5, 0.75, 0.1812], ["In", 0.75, 0.5, 0.1812], ["P", 0.125, 0.125, 0.1359], ["P", 0.375, 0.375, 0.1359], ["P", 0.125, 0.625, 0.1359], ["P", 0.375, 0.875, 0.1359], ["P", 0.625, 0.125, 0.1359], ["P", 0.875, 0.375, 0.1359], ["P", 0.625, 0.625, 0.1359], ["P", 0.875, 0.875, 0.1359], ["In", 0.0028, 0.995, 0.0907], ["In", 0.249, 0.2517, 0.0899], ["In", 1.0, 0.5037, 0.0909], ["In", 0.2425, 0.7558, 0.0862], ["In", 0.4934, 0.0028, 0.09], ["In", 0.7418, 0.255, 0.0909], ["In", 0.4962, 0.5056, 0.0902], ["In", 0.7472, 0.7511, 0.091], ["P", 0.1307, 0.3869, 0.0456], ["P", 0.353, 0.1122, 0.0433], ["P", 0.1085, 0.8782, 0.0358], ["P", 0.3787, 0.6332, 0.0426], ["P", 0.6051, 0.3685, 0.045], ["P", 0.8662, 0.1171, 0.0519], ["P", 0.623, 0.877, 0.0467], ["P", 0.8593, 0.6133, 0.0455], ["In", 0.9823, 0.2577, 0.0137], ["In", 0.1943, 0.0445, 0.9899], ["In", 0.9872, 0.7206, 0.9975], ["In", 0.272, 0.4931, 0.997], ["In", 0.4889, 0.2228, 0.9997], ["In", 0.7416, 0.0044, 0.9999], ["In", 0.4932, 0.7734, 0.9968], ["In", 0.7443, 0.4742, 0.0007], ["O", 0.1378, 0.6776, 0.6944], ["O", 0.8084, 0.9406, 0.8784], ["O", 0.5943, 0.7316, 0.7014], ["N", 0.1972, 0.2201, 0.8861], ["O", 0.3925, 0.4477, 0.5819], ["O", 0.728, 0.5508, 0.9451], ["O", 0.6973, 0.7151, 0.8868], ["O", 0.8386, 0.3302, 0.9804], ["O", 0.6233, 0.3262, 0.9348], ["O", 0.7161, 0.9503, 0.5556], ["O", 0.8331, 0.0824, 0.9505], ["Ta", 0.2277, 0.1244, 0.6425], ["Ta", 0.9395, 0.0888, 0.6082], ["N", 0.6983, 0.1324, 0.7662], ["N", 0.2031, 0.7633, 0.6151], ["Ta", 0.1172, 0.6626, 0.529], ["O", 0.6624, 0.161, 0.6696], ["Ta", 0.1432, 0.3796, 0.7689], ["O", 0.0092, 0.2775, 0.7692], ["O", 0.2599, 0.5177, 0.6428], ["N", 0.2318, 0.5202, 0.7597], ["O", 0.4998, 0.6414, 0.7694], ["N", 0.8671, 0.8662, 0.4844], ["Ta", 0.4885, 0.1654, 0.6463], ["O", 0.1602, 0.1255, 0.6934], ["Ta", 0.1594, 0.5944, 0.8249], ["O", 0.0713, 0.4189, 0.925], ["Ta", 0.5843, 0.7014, 0.6451], ["Ta", 0.6766, 0.145, 0.5565], ["O", 0.1001, 0.0172, 0.6253], ["O", 0.3692, 0.735, 0.8716], ["O", 0.9893, 0.1738, 0.5549], ["Ta", 0.4741, 0.3321, 0.9145], ["Ta", 0.6623, 0.4201, 0.5952], ["O", 0.4818, 0.843, 0.8058], ["O", 0.1827, 0.8008, 0.5038], ["O", 0.8746, 0.77, 0.7219], ["O", 0.2698, 0.5512, 0.9344], ["O", 0.8592, 0.5671, 0.7673], ["O", 0.9726, 0.2127, 0.6493], ["Ta", 0.3961, 0.6069, 0.9047], ["Ta", 0.6278, 0.0575, 0.7227], ["O", 0.7089, 0.868, 0.9567], ["O", 0.0082, 0.6004, 0.4978], ["N", 0.9424, 0.6541, 0.9347], ["N", 0.3325, 0.9813, 0.8612], ["N", 0.1237, 0.6525, 0.8763], ["O", 0.9439, 0.8702, 0.7967], ["N", 0.9767, 0.0805, 0.7479], ["O", 0.5518, 0.8335, 0.5113], ["O", 0.5371, 0.333, 0.6344], ["Ta", 0.0231, 0.2106, 0.7128], ["N", 0.2103, 0.1145, 0.4998], ["O", 0.3798, 0.9516, 0.5529], ["O", 0.6516, 0.154, 0.9838], ["Ta", 0.0916, 0.5772, 0.9265], ["Ta", 0.5409, 0.9381, 0.5639], ["O", 0.7352, 0.7817, 0.6408], ["N", 0.7741, 0.1833, 0.5108], ["O", 0.2538, 0.3406, 0.5233], ["Ta", 0.387, 0.4104, 0.6407], ["O", 0.1143, 0.0325, 0.824], ["O", 0.3326, 0.6988, 0.7182], ["Ta", 0.4058, 0.0021, 0.9205], ["O", 0.4324, 0.2641, 0.8625], ["Ta", 0.8804, 0.3066, 0.529], ["Ta", 0.7996, 0.2412, 0.6597], ["O", 0.4244, 0.699, 0.6451], ["O", 0.1018, 0.8719, 0.7287], ["O", 0.1461, 0.9454, 0.5564], ["Ta", 0.5719, 0.7829, 0.7589], ["Ta", 0.3246, 0.4936, 0.5303], ["O", 0.2772, 0.696, 0.8011], ["O", 0.5613, 0.0575, 0.5182], ["O", 0.0672, 0.6858, 0.7823], ["O", 0.6099, 0.2912, 0.5634], ["O", 0.9046, 0.2488, 0.9074], ["Ta", 0.2552, 0.9586, 0.5171], ["Ta", 0.0804, 0.8562, 0.6035], ["O", 0.2811, 0.498, 0.8485], ["Ta", 0.3414, 0.8452, 0.8277], ["N", 0.8548, 0.2513, 0.7141], ["O", 0.3597, 0.0449, 0.6408], ["Ta", 0.863, 0.7289, 0.7814], ["O", 0.7349, 0.9528, 0.7033], ["O", 0.7225, 0.1637, 0.8893], ["Ta", 0.8417, 0.2001, 0.7752], ["Ta", 0.7541, 0.2264, 0.9431], ["O", 0.8434, 0.4684, 0.8746], ["Ta", 0.5865, 0.6807, 0.5313], ["N", 0.7947, 0.1656, 0.5981], ["O", 0.4234, 0.4724, 0.6956], ["O", 0.8796, 0.0087, 0.6529], ["N", 0.4769, 0.4743, 0.8886], ["Ta", 0.3618, 0.3705, 0.8266], ["O", 0.1277, 0.3372, 0.7117], ["Ta", 0.8395, 0.8542, 0.6752], ["O", 0.1905, 0.2018, 0.591], ["Ta", 0.1836, 0.7412, 0.747], ["O", 0.752, 0.7211, 0.5409], ["Ta", 0.0571, 0.9627, 0.7758], ["O", 0.1907, 0.5512, 0.5609], ["O", 0.4396, 0.6146, 0.5251], ["O", 0.0267, 0.0765, 0.8989], ["O", 0.8154, 0.3456, 0.8002], ["Ta", 0.0693, 0.2533, 0.9196], ["N", 0.7123, 0.7748, 0.7842], ["O", 0.4352, 0.9163, 0.9672], ["N", 0.2516, 0.2926, 0.7969], ["O", 0.9734, 0.8146, 0.6437], ["O", 0.5605, 0.7806, 0.5871], ["N", 0.0499, 0.4654, 0.8137], ["O", 0.7576, 0.3839, 0.6436], ["O", 0.1272, 0.6185, 0.9832], ["O", 0.3944, 0.361, 0.9656], ["Ta", 0.2639, 0.6695, 0.6582], ["Ta", 0.1429, 0.2239, 0.5376], ["Ta", 0.8425, 0.8496, 0.5413], ["O", 0.2381, 0.5953, 0.4898], ["O", 0.2306, 0.8848, 0.7844], ["O", 0.0412, 0.3407, 0.516], ["O", 0.6136, 0.5517, 0.6354], ["N", 0.8524, 0.3821, 0.4786], ["N", 0.1002, 0.1934, 0.9718], ["O", 0.3476, 0.9032, 0.4699], ["N", 0.2417, 0.0016, 0.9307], ["O", 0.4844, 0.1276, 0.7012], ["Ta", 0.8679, 0.0917, 0.8814], ["O", 0.9306, 0.9532, 0.5754], ["Ta", 0.8888, 0.4842, 0.816], ["O", 0.5383, 0.9364, 0.7405], ["O", 0.6314, 0.634, 0.4764], ["Ta", 0.8136, 0.6053, 0.9022], ["O", 0.6251, 0.5382, 0.5589], ["O", 0.8861, 0.1242, 0.8267], ["Ta", 0.6837, 0.8663, 0.9017], ["O", 0.4503, 0.4297, 0.7839], ["O", 0.4826, 0.6684, 0.9457], ["O", 0.4043, 0.4175, 0.4821], ["O", 0.4495, 0.1516, 0.9358], ["Ta", 0.3893, 0.5434, 0.7461], ["O", 0.5451, 0.9329, 0.8929], ["N", 0.3365, 0.2606, 0.6477], ["O", 0.0041, 0.7594, 0.5589], ["N", 0.5547, 0.0674, 0.6006], ["O", 0.8715, 0.6494, 0.8374], ["Ta", 0.1852, 0.0638, 0.8762], ["O", 0.8073, 0.4041, 0.5673]]}, "definitions": "The barrier for holes is the channel's valence edge less the insulator's, and that for electrons is the insulator's conduction edge less the channel's. By our own rule, the glass's valence edge passes over one filled level for every 20 anions, which in oxides usually puts it 0.2 to 0.7 eV under the highest, and with nitrogen can put it further. Its conduction edge passes over up to as many empty levels that are spread over fewer than ten atoms.", "run_times": ["r²SCAN and HSE06 on the channel's crystal in our DFT code (8 atoms): 28 s on 16 vCPUs (AMD EPYC).", "melt, quench and vibrations of the glass with PET-MAD, 6 runs (98 atoms): 875 to 1,927 s each on 4 vCPUs (AMD EPYC, Intel Xeon).", "r²SCAN relaxation of the glass in our DFT code, 6 runs (98 atoms): 231 to 606 s each on 16 vCPUs (AMD EPYC, Intel Xeon).", "levels of the glass in our DFT code, once with HSE06 and twice with dielectric-dependent PBE0, 6 runs (98 atoms): 158 to 317 s each on 16 vCPUs (AMD EPYC).", "melt and quench of the insulator on the channel with PET-MAD, 10 runs (236 atoms): 604 to 1,656 s each on 16 vCPUs (AMD EPYC, Intel Xeon).", "r²SCAN relaxation of the stack in our DFT code, 10 runs (236 atoms): 250 to 514 s each on 16 vCPUs (AMD EPYC, Intel Xeon)."]}